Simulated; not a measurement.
{"formula": "RbPa2Se5", "space_group": "Immm", "property": "magnetic ground state among collinear orders", "method": {"name": "r²SCAN+rVV10", "program": "dft", "known_error": "On compounds of Ce, Yb and the actinides in our tests, it told rightly whether a magnet has a net moment or is an antiferromagnet in 29 of 41, and gave moments to 30 of 43 that have no magnetic order. Its competing phases and elements may have used any of our builds. Put on one zero, their energies agreed within 0.13 meV per atom in nine of ten, but about one magnetic run in fifty ended in another state."}, "notes": ["The moments are spins alone, and a site's is that within a sphere whose radius is about 0.4 of its atom's shortest bond.", "The values with spin–orbit coupling rest on a further run, with no atom moved and the spins started along c. All the others leave it out.", "Few compounds of Pa have been made, so a missing competing phase is likelier than usual.", "A partly filled 5f shell has several states in r²SCAN, and a calculation can end in one that is up to 0.1 eV per atom above the lowest, with another gap and another ranking of the magnetic orders.", "The moments on protactinium are the spins alone, without the orbital moment, which opposes the spin and is usually as large or larger. The real moments on protactinium, and their order, may be quite different, or they may vanish.", "r²SCAN puts the filled 5f levels of protactinium too high and the empty ones too low, which can close a gap.", "r²SCAN+rVV10 can give a metal moments that are too large, or that the real one lacks, and can choose the wrong order."], "caution": "Some of these results are doubtful; see the notes after them.", "values": {"magnetic_order": "antiferromagnetic", "kind_of_order_is_decided_in_this_method": false, "net_moment_μB_per_formula_unit": 0.0, "site_moments_μB": {"Pa": [0.5, -0.5]}, "with_spin_orbit": {"sizes_of_spin_moments_μB": {"Pa": 0.45}}, "without_it_on_the_same_k_points": {"sizes_of_spin_moments_μB": {"Pa": 0.5}}, "list_of_orders": [{"order": "the ground state's order (spins opposed in none of the Pa–Pa pairs at 4.29 Å, none at 4.60 Å and all at 5.50 Å)", "energy_meV_per_magnetic_atom": -0.5}, {"order": "parallel spins", "energy_meV_per_magnetic_atom": 0}, {"order": "spins opposed in none of the Pa–Pa pairs at 4.29 Å, all at 4.60 Å and all at 5.50 Å", "energy_meV_per_magnetic_atom": 1.1}, {"order": "spins opposed in none of the Pa–Pa pairs at 4.29 Å, half at 4.60 Å and all at 5.50 Å", "energy_meV_per_magnetic_atom": 1.1}]}, "structure": {"cell": {"a": 4.294, "b": 7.175, "c": 14.826}, "sites": [["Rb", "2a", 0, 0, 0], ["Pa", "4j", 0.5, 0, 0.3144], ["Se", "2d", 0.5, 0, 0.5], ["Se", "8l", 0, 0.2593, 0.3443]], "relaxed_in": "r²SCAN+rVV10", "starting_structure": "a calculated one from the Open Quantum Materials Database"}, "ground_state": {"method": "r²SCAN+rVV10", "program": "dft", "energy_above_hull_meV_per_atom": 27}, "notes_on_the_results": {"notes": ["By their coarse meshes of k-points, the list's energies can be several meV off.", "The crystal lies 27 meV per atom above another structure of this formula, one built by analogy with a form of CsPa₂Se₅, in space group I4/mcm.", "The magnetic order is undecided, since the lowest states are too close to rank with confidence. One of them has a net moment of 1.0 μB per formula unit, and the values are for another. Spins are parallel out to 4.60 Å, and opposed in all of the Pa–Pa pairs at 5.50 Å and in all at 6.98 Å. The spins form (001) layers 1.9 to 5.5 Å apart, two up and two down. The pairs that Se bridges at over 140° are Pa–Se–Pa at 5.50 Å (180°), all opposed.", "This is the lowest state found from 12 collinear starts. The list's distances and energies, per Pa, are from rougher runs with fewer k-points, on the structure relaxed from parallel spins. With the full k-points, and relaxed only where that promised a gain, this state lies 0.6 meV per Pa below parallel spins. Relaxing this order promised next to no gain, so its structure is the one to which the parallel start relaxed. The list leaves out further states, from +1.5 up.", "Spin–orbit coupling takes the ground state's density of states at the Fermi level from 0.29 to 0.56 per eV per atom. So large a change may come from a sharp peak, and is then unreliable."]}}